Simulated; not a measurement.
{"formula": "Na2Gd2Ti3O10", "space_group": "I4/mmm", "property": "magnetic ordering temperature, exchange couplings and magnons", "method": {"name": "r²SCAN fit to collinear orders' energies, with a classical Monte Carlo", "program": "The DFT code and UppASD 6.0.2", "known_error": "Our tests had too few crystals with such spins to give its error."}, "notes": ["The couplings are from the energies of collinear orders, with the relaxed crystal held. 13 runs were made, in cells of up to 34 atoms. The k-meshes have 36 to 49 points.", "The Curie–Weiss temperature is much rougher than an ordering temperature, and can have the wrong sign where couplings compete.", "A coupling's neighbours are the number of such pairs that an atom of its first site has, on average.", "The model lacks the coupling between spins two steps apart along a row of neighbours that repeats every 3.80 Å. Where other fits of ours had such a coupling, it made 23 of 149 otherwise stable orders unstable, so a spiral isn't ruled out for the crystal.", "With the same couplings, quantum spins S would have mean-field and Curie–Weiss temperatures (S + 1)/S times as large as these classical ones.", "The model leaves out the spins' dipolar energy, which matters where they order at a few kelvin.", "The remaining notes are on the crystal's structure and ground state.", "The gap in r²SCAN is typically 20 to 30% too narrow, by our tests.", "r²SCAN can choose the wrong magnetic order, or give one to a crystal that really has none."], "caution": "Some of these results are doubtful; see the notes after them.", "values": {"neel_temperature_K": 2.0, "mean_field_temperature_K": 3.6, "curie_weiss_temperature_K": -4.8, "model_keeps_the_order": true, "magnon_bandwidth_meV": 0.27, "fastest_magnon_speed_km_per_s": 0.11, "mean_spins_with_what_they_induce_μB": {"Gd": 7.0}, "chief_couplings": [{"pair": "Gd–Gd", "distance_Å": 3.8, "neighbours": 4, "spins": "opposed", "J_meV": -0.2}, {"pair": "Gd–Gd", "distance_Å": 4.28, "neighbours": 1, "spins": "parallel", "J_meV": -0.01}, {"pair": "Gd–Gd", "distance_Å": 5.37, "neighbours": 4, "spins": "parallel", "J_meV": -0.03}, {"pair": "Gd–Gd", "distance_Å": 5.72, "neighbours": 4, "spins": "opposed", "J_meV": -0.07}, {"pair": "Gd–Gd", "distance_Å": 6.87, "neighbours": 4, "spins": "parallel", "J_meV": -0.01}]}, "structure": {"cell": {"a": 3.796, "c": 28.355}, "sites": [["Na", "4e", 0, 0, 0.2878], ["Gd", "4e", 0, 0, 0.4245], ["Ti", "2a", 0, 0, 0], ["Ti", "4e", 0, 0, 0.146], ["O", "4c", 0, 0.5, 0], ["O", "4e", 0, 0, 0.0675], ["O", "4e", 0, 0, 0.2077], ["O", "8g", 0, 0.5, 0.1306]], "relaxed_in": "r²SCAN", "starting_structure": "a calculated one from the Materials Project"}, "ground_state": {"method": "r²SCAN", "program": "dft", "energy_above_hull_meV_per_atom": 77, "magnetic_order": "antiferromagnetic"}, "notes_on_the_results": {"notes": ["They are fitted to E = −Σ J e·e over pairs of unit vectors, so a positive J favours parallel spins. There are 6 couplings, out to 10.3 Å, which take in those of longer bonds. Of the couplings, 1 is too small to tell from none, and taken as none. The fit has no separate term for one bond within that reach. The fit misses the energies by 0.00 meV per spin, where those energies span 1.1 meV per spin.", "All of one atom's couplings add up to: Gd +0.93 meV. In such a sum each counts as positive where it favours this order. In the model, parallel spins lie 1.1 meV per spin above this order, with the structure held.", "In the model this order is stable against every small turn, so no spiral, canting or other order lies lower.", "In one direction its order has next to no stiffness, since its layers or chains are hardly coupled or since couplings cancel, and a lone layer or chain of such spins never quite orders. So the Monte Carlo's figure is only an estimate: the temperature at which the order spreads across the finite sample that was simulated, or across one of its layers. Whether and where the real crystal orders would depend on its anisotropy and on quantum fluctuations, which are left out.", "The magnons are from linear spin-wave theory without anisotropy. The long waves' speed in the slowest direction couldn't be settled."]}, "run_times": {"this_property": ["r²SCAN single point, 8 runs (34 atoms, 36 k-points, spin-polarised): 12 to 28 s each on 16 vCPUs (AMD EPYC), summing to 2.8 min.", "r²SCAN single point, 5 runs (spin-polarised): from 11 s (17 atoms, 49 k-points) to 47 s (34 atoms, 36 k-points) on 4 vCPUs (AMD EPYC), summing to 2.7 min.", "UppASD, classical Heisenberg Monte Carlo temperature scan with the model's ground state and spin waves (4 spins and 34 couplings per cell, supercells of some thousands of spins): 33 s on 16 vCPUs (Intel Xeon).", "Together these used 64 vCPU-minutes."]}}